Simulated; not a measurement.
{"formula": "SrAl2O(BO3)2", "space_group": "R-3c", "property": "spin–orbit splittings at the band edges", "method": {"name": "r²SCAN with spin–orbit coupling", "program": "dft", "known_error": "In our tests on 11 semiconductors with no atom heavier than tellurium, r²SCAN's split-off energies were typically 5% under the measured ones (in Carrier and Wei, arXiv:cond-mat/0403409), while its gaps are usually too narrow, and its spin splittings have had only one test against measurement (Sakano et al., arXiv:1205.3005)."}, "notes": ["The bands, and so the gap, were made self-consistent with spin–orbit coupling, with no atom moved.", "The crystal has an inversion, which with time reversal keeps every level twofold, so no band's spins are split.", "The remaining notes are on the crystal's structure and ground state.", "The gap in r²SCAN is typically 20 to 30% too narrow, by our tests."], "values": {"r²SCAN_gap_without_the_coupling_eV": 5.31, "r²SCAN_gap_with_the_coupling_eV": 5.3, "valence_top_at": "Γ", "conduction_bottom_at": "Γ", "valence_spin_splitting_meV": 0, "valence_spin_splitting_coefficient_α_eV_Å": 0, "conduction_spin_splitting_meV": 0, "conduction_spin_splitting_coefficient_α_eV_Å": 0}, "structure": {"cell": {"a": 4.914, "c": 47.989}, "sites": [["Sr", "6b", 0, 0, 0], ["Al", "12c", 0, 0, 0.215], ["B", "12c", 0, 0, 0.1327], ["O", "6a", 0, 0, 0.25], ["O", "36f", 0.0293, 0.4229, 0.0327]], "relaxed_in": "r²SCAN", "starting_structure": "a measured one from the Crystallography Open Database"}, "ground_state": {"method": "r²SCAN", "program": "dft", "energy_above_hull_meV_per_atom": 21, "magnetic_order": "none"}, "notes_on_the_results": {"notes": ["Without the coupling, neither edge is a threefold level that lies clear of the other bands, so no split-off energy is given."]}, "run_times": {"this_property": ["r²SCAN+SOC single point with band energies (24 atoms, 49 k-points, with a search for the band edges over many further k-points): 2.1 min on 16 vCPUs (AMD EPYC)."]}}